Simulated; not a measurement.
{"formula": "Zr2PtAuAl2", "space_group": "P-6m2", "property": "relaxed structure and formation energy", "method": {"name": "r²SCAN", "program": "our DFT code", "known_error": "On alloys and other crystals with few anions or none in our tests, it missed measured formation enthalpies by 0.05 eV per atom and volumes by 1.5% on average. Its competing phases and elements may have used any of our builds. Put on one zero, their energies agreed within 0.13 meV per atom in nine of ten, but about one magnetic run in fifty ended in another state."}, "notes": ["A learned potential took the relaxation's first steps, and DFT finished it. No distortion of lower symmetry was looked for, except any that an order of spins or orbitals brings, so the crystal may be unstable against one.", "The values with spin–orbit coupling rest on a further run, with no atom moved and the spins started along c. All the others leave it out. In our tests on six compounds, our DFT code and VASP differed by 0.01 eV per atom on average in the coupling's effect on the formation energy.", "The hull is built from a list of measured and predicted phases of these elements, in the same method. Most of those were relaxed by a learned potential and then loosely by DFT, which in a few left the potential's cell as it was.", "In our tests the cohesive energies of 22 transition metals missed by 0.4 eV per atom on average, and a compound carries its elements' errors in proportion.", "The states at the Fermi level are averaged over about 0.1 eV.", "A label such as Al1 counts that element's sites, in the structure's order.", "The formation energy is relative to ω-Zr (lower in r²SCAN than its usual form), fcc Pt, fcc Au and fcc Al.", "Our list of phases has no other structure of this formula, so none was compared.", "r²SCAN can give a metal moments that are too large, or that the real one lacks, and can choose the wrong order."], "caution": "Some of these results are doubtful; see the notes after them.", "values": {"formation_energy_eV_per_atom": -0.843, "energy_above_hull_meV_per_atom": 110, "cohesive_energy_eV_per_atom": 5.45, "band_gap_eV": 0.0, "states_at_fermi_level_per_eV_per_atom": 0.46, "unenhanced_sommerfeld_coefficient_mJ_per_K2_per_mol_of_atoms": 1.08, "density_g_per_cm3": 9.67, "volume_Å3_per_atom": 17.98, "magnetic_order": "ferromagnetic", "kind_of_order_is_decided_in_this_method": false, "net_moment_μB_per_formula_unit": 1.14, "formation_energy_with_spin_orbit_eV_per_atom": -0.861, "band_gap_with_spin_orbit_eV": 0.0, "states_at_fermi_level_with_spin_orbit_per_eV_per_atom": 0.48, "dimensions_of_bonding": 3, "is_polar": false, "nearest_neighbours_Å": {"Au–Al": 2.56, "Pt–Al": 2.56, "Zr–Al": 2.98}, "neighbours": {"Zr": "6 Al (3 at 2.98 and 3 at 3.04 Å), 3 Pt at 2.98 Å, 3 Au at 3.04 Å and 2 Zr at 3.06 and 3.27 Å", "Pt": "5 Al (3 at 2.56 and 2 at 3.17 Å) and 6 Zr at 2.98 Å", "Au": "5 Al (3 at 2.56 and 2 at 3.17 Å) and 6 Zr at 3.04 Å", "Al1": "3 Au at 2.56 Å, 6 Zr at 3.04 Å and 2 Pt at 3.17 Å", "Al2": "3 Pt at 2.56 Å, 6 Zr at 2.98 Å and 2 Au at 3.17 Å"}, "lowest_mixture_of_other_formulas": [{"formula": "Zr3PtAu2Al3", "space_group": "P-62m", "share_of_atoms": 0.75, "formation_energy_eV_per_atom": -0.891, "structure_is_from": "OQMD"}, {"formula": "ZrPtAl", "space_group": "P-62c", "share_of_atoms": 0.25, "formation_energy_eV_per_atom": -1.139, "structure_is_from": "the Materials Project"}], "energy_above_that_mixture_meV_per_atom": 110}, "structure": {"cell": {"a": 4.435, "c": 6.334}, "sites": [["Zr", "2g", 0, 0, 0.2417], ["Pt", "1c", "1/3", "2/3", 0], ["Au", "1f", "2/3", "1/3", 0.5], ["Al", "1d", "1/3", "2/3", 0.5], ["Al", "1e", "2/3", "1/3", 0]], "relaxed_in": "r²SCAN", "before_relaxation": {"source": "a calculated one from the Open Quantum Materials Database", "space_group": "P-6m2", "cell": {"a": 4.537, "c": 6.045}, "sites": [["Zr", "2g", 0, 0, 0.2438], ["Pt", "1c", "1/3", "2/3", 0], ["Au", "1f", "2/3", "1/3", 0.5], ["Al", "1d", "1/3", "2/3", 0.5], ["Al", "1e", "2/3", "1/3", 0]]}}, "notes_on_the_results": {"notes": ["The magnetic order is undecided, since the lowest states are too close to rank with confidence."]}, "run_times": {"relaxation_and_ground_state": ["The learned potential PET-MAD, first guess at the structure, which DFT may not use (6 atoms): 13 s on 4 vCPUs (AMD EPYC).", "Our DFT code, r²SCAN single point, 9 runs: from 10 s (6 atoms, 384 k-points, light settings) to 53 s (12 atoms, 192 k-points, spin-polarised, light settings) on 4 vCPUs (Intel Xeon), summing to 4.1 min.", "Our DFT code, r²SCAN single point, 4 runs (12 atoms, spin-polarised): from 16 s (256 k-points, light settings) to 23 s (576 k-points) on 16 vCPUs (AMD EPYC), summing to 82 s.", "Our DFT code, r²SCAN relaxation, 4 runs (spin-polarised): from 8 s (6 atoms, 486 k-points, 5 steps) to 74 s (12 atoms, 576 k-points, 5 steps) on 16 vCPUs, summing to 2.4 min.", "Our DFT code, r²SCAN single point, 2 runs (spin-polarised, light settings): 67 s (6 atoms, 384 k-points) and 2.7 min (12 atoms, 192 k-points) on 4 vCPUs (Intel Xeon).", "Our DFT code, r²SCAN single point with band energies (6 atoms, 1,152 k-points, bands at 182 k-points, spin-polarised): 8 s on 16 vCPUs (AMD EPYC).", "Our DFT code, r²SCAN single point with density of states (6 atoms, 245 k-points, 1,960-point k-mesh for the density of states, spin-polarised): 25 s on 4 vCPUs (Intel Xeon).", "Our DFT code, r²SCAN+SOC single point with density of states (6 atoms, 245 k-points, 1,960-point k-mesh for the density of states): 36 s on 16 vCPUs (Intel Xeon).", "Together these used 1.8 vCPU-hours."]}}